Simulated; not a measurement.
{"formula": "Cu12Ge3Si", "space_group": "P4/mmm", "property": "electric field gradients and quadrupole couplings", "method": {"name": "r²SCAN", "program": "dft", "known_error": "In our tests on 74 crystals, 83 quadrupole couplings of various elements lay typically 10% from the measured ones, and within 25% four times in five, though small ones can be far off."}, "notes": ["The gradients are for atoms at rest. Vzz is the tensor's principal value of largest size. A coupling is the size of eQVzz/h, for the isotope's tabulated quadrupole moment Q (Stone, IAEA, INDC(NDS)-0833, 2021). A site's number counts its element's sites in the structure's order."], "caution": "Some of these results are doubtful; see the notes after them.", "structure": {"cell": {"a": 3.652, "c": 14.635}, "sites": [["Cu", "1a", 0, 0, 0], ["Cu", "1b", 0, 0, 0.5], ["Cu", "2g", 0, 0, 0.2532], ["Cu", "4i", 0, 0.5, 0.1263], ["Cu", "4i", 0, 0.5, 0.3803], ["Ge", "1c", 0.5, 0.5, 0], ["Ge", "2h", 0.5, 0.5, 0.2525], ["Si", "1d", 0.5, 0.5, 0.5]], "relaxed_in": "r²SCAN", "starting_structure": "a calculated one from the Alexandria database"}, "values": {"sites": {"Cu1": {"Vzz_1e21_V_per_m2": -2.71, "asymmetry": 0.0, "Vzz_axis": "along c", "isotope": "63Cu", "quadrupole_coupling_size_MHz": 14.4, "highest_NQR_line_MHz": 7.2}, "Cu2": {"Vzz_1e21_V_per_m2": -2.77, "asymmetry": 0.0, "Vzz_axis": "along c", "isotope": "63Cu", "quadrupole_coupling_size_MHz": 14.8, "highest_NQR_line_MHz": 7.38}, "Cu3": {"Vzz_1e21_V_per_m2": -2.73, "asymmetry": 0.0, "Vzz_axis": "along c", "isotope": "63Cu", "quadrupole_coupling_size_MHz": 14.5, "highest_NQR_line_MHz": 7.25}, "Cu4": {"Vzz_1e21_V_per_m2": -2.59, "asymmetry": 0.03, "Vzz_axis": "at right angles to c", "isotope": "63Cu", "quadrupole_coupling_size_MHz": 13.8, "highest_NQR_line_MHz": 6.89}, "Cu5": {"Vzz_1e21_V_per_m2": -2.95, "asymmetry": 0.02, "Vzz_axis": "at right angles to c", "isotope": "63Cu", "quadrupole_coupling_size_MHz": 15.7, "highest_NQR_line_MHz": 7.85}, "Ge1": {"Vzz_1e21_V_per_m2": null}, "Ge2": {"Vzz_1e21_V_per_m2": null}, "Si": {"Vzz_1e21_V_per_m2": -0.36, "asymmetry": 0.0}}}, "ground_state": {"method": "r²SCAN", "program": "dft", "energy_above_hull_meV_per_atom": 41, "magnetic_order": "none"}, "notes_on_the_results": {"notes": ["In 10²¹ V/m², Vzz comes out as +0.08 (asymmetry 0.00) at Ge1 and +0.63 (asymmetry 0.00) at Ge2. That isn't given as a value, since it changes much with the k-points.", "By Löwdin's projections, Cu2's d orbitals hold 9.74 electrons, and dxy + dx²−y² − (dxz + dyz)/2 − dz² is −0.05, with z along the axis of Vzz; Cu3's d orbitals hold 9.74 electrons, and dxy + dx²−y² − (dxz + dyz)/2 − dz² is −0.05, with z along the axis of Vzz; Cu5's d orbitals hold 9.74 electrons, and dxy + dx²−y² − (dxz + dyz)/2 − dz² is −0.05, with z along the axis of Vzz. These counts move charge from anions to cations, so they compare only between sites with like neighbours, and to about 0.03 electron. A positive imbalance makes Vzz more positive, but uneven p orbitals, which aren't counted, often outweigh it.", "At Si, a coarser mesh of k-points may change the gradient by up to a quarter, or by 0.04 × 10²¹ V/m² where it is small."]}, "run_times": {"this_property": ["r²SCAN single point with electric field gradients (16 atoms, 972 k-points): 31 s on 16 vCPUs (Intel Xeon).", "r²SCAN single point with electric field gradients (16 atoms, 484 k-points): 68 s on 4 vCPUs (Intel Xeon).", "r²SCAN single point (16 atoms, 1,176 k-points): 21 s on 16 vCPUs (AMD EPYC).", "Together these used 18 vCPU-minutes."]}}